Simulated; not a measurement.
{"material": "amorphous Ho₂Mg₂O₅ on monolayer MoSe₂", "family": "amorphous insulators on monolayer channels", "design": {"channel": "MoSe2", "host": "Mg", "guest": "Ho", "share": 0.5, "nitrogen": 0}, "what": "one periodic stack of amorphous Ho₂Mg₂O₅ and monolayer MoSe₂, with two interfaces", "formula": "Ho30Mg30Mo12H8O79Se24", "method": "A stack is periodic, with one perfect trigonal prismatic sheet of 12 formula units between the two faces of a film of the insulator. The film was melted and quenched alone by the learned potential PET-MAD, with every mass set to 25 u, and four hydrogens on each face, which extra anions balance (two H₂O in an oxide). Restraints kept it within 21 Å, the anions apart, and each hydrogen on an anion near its face. That potential, with D3's dispersion, laid the sheet on the film and set the stack's height. Then r²SCAN+rVV10 relaxed its atoms for up to about eight steps at Γ, and r²SCAN at one other k-point lined up the sheet and the film's middle by the potentials at their atoms. The insulator's edges are medians over 6 cells of the glass alone, which PET-MAD quenched and r²SCAN relaxed. They are from PBE0 with 1/ε∞ of exact exchange, in one snapshot of PET-MAD's zero-point and 300 K vibrations. The sheet is cut from the 2H crystal, as r²SCAN+rVV10 relaxes that. Its edges are the free sheet's in HSE06, each moved as spin–orbit coupling moves r²SCAN's. The code is our DFT code, but for the crystal, the spin–orbit shifts and the glass's ε∞, which are VASP's.", "check_against_measurements": {"summary": "This method failed its check, against 20 barriers for holes by photoemission on MoS₂ and WS₂ of one or more layers. A change of insulator was 1.31 eV off (root mean square), where 0.5 was allowed and predicting no change gives 1.28. The values were 1.0 eV off, and the worst, one each of TiO₂ and ZnO, 2.5 eV. Three changes of channel on silica were 0.95 eV off, against 0.57. Six conduction edges by internal photoemission were from 0.4 eV too low to 1.4 eV too high. These figures are from before hydrogen was tethered to the anions in the melt. The channel's gap, which the barrier for electrons subtracts, is unchecked, as are the density, the permittivity and the bonds.", "properties": {}}, "known_limit": "Where our DFT code holds a lanthanide's 4f shell in the core, it uses pslibrary's PAW files with an added f projector. That projector was set by agreement with VASP, so a repeat in VASP isn't wholly independent.", "caveats": ["The barriers rest on the dipoles of the film's faces, which the potential and the assumed amount of hydrogen set, and the standard errors leave that out. The potential feels no long-range field, and nothing keeps a film unpolarised. So a stack's barriers are for the film's middle, between faces whose own can differ by 2 eV. An insulator that is grown on a sheet may meet it quite differently, and its screening of the sheet's gap isn't included.", "A stack has a gap if r²SCAN gives it over 0.3 eV at its one k-point. The others are averaged in, and the mean is unsound if they are the majority.", "The learned potential treated Ho as Y. DFT has Ho with its 4f shell in the core, so the edges leave out any 4f levels.", "By our own rule, a cell is partly crystallised if its cations' strongest Bragg peak is over half a perfect crystal's. Glassy ones have 0.15 to 0.4 of it, and some lie between.", "The hybrid's gaps of these glasses can miss those of real films by about 2 eV either way. Silica's is 9.9 eV against a measured 8.9 (Afanas'ev and Stesmans, 2000).", "The quick quench leaves defects in some films, such as molecules of water, or silicon with under four anions."], "this_stack": {"electron_barrier_ev": 3.088, "hole_barrier_ev": 0.846, "r2scan_gap_at_one_k_point_ev": 1.264}, "mean_of_all_stacks": {"electron_barrier_ev": 3.032, "hole_barrier_ev": 0.902, "percent_with_a_gap": 100.0}, "partly_crystallised": false, "strongest_bragg_peak_of_the_cations": 0.187, "closest_pair_across_without_hydrogen": {"atoms": "Se–O", "angstrom": 3.1}, "hydrogens_on_no_anion": 0, "oxygens_with_two_or_more_hydrogens": 0, "quench_ps": 15.3, "structure_from_learned_potential": {"lattice_angstrom": [[11.46, 0.0, 0.0], [-5.73, 9.924, 0.0], [0.0, 0.0, 25.745]], "sites_fractional": [["Mo", 0.1564, 0.6608, 0.0594], ["Se", 0.8233, 0.3291, 0.9945], ["Se", 0.8257, 0.3274, 0.123], ["Mo", 0.3237, 0.9958, 0.0594], ["Se", 0.9854, 0.6605, 0.9975], ["Se", 0.9903, 0.661, 0.1243], ["Mo", 0.1559, 0.1607, 0.0582], ["Se", 0.8238, 0.8277, 0.995], ["Se", 0.823, 0.8302, 0.1233], ["Mo", 0.324, 0.494, 0.0581], ["Se", 0.9894, 0.1602, 0.9936], ["Se", 0.9907, 0.1622, 0.1229], ["Mo", 0.4915, 0.8282, 0.06], ["Se", 0.1574, 0.4953, 0.9943], ["Se", 0.157, 0.4931, 0.1219], ["Mo", 0.4894, 0.328, 0.0585], ["Se", 0.156, 0.9924, 0.9948], ["Se", 0.1579, 0.997, 0.1236], ["Mo", 0.6571, 0.6617, 0.0596], ["Se", 0.3231, 0.3272, 0.9934], ["Se", 0.3222, 0.3277, 0.1222], ["Mo", 0.8241, 0.9959, 0.0588], ["Se", 0.4917, 0.6627, 0.9947], ["Se", 0.4891, 0.66, 0.1235], ["Mo", 0.6575, 0.1614, 0.0588], ["Se", 0.3258, 0.8296, 0.9961], ["Se", 0.3232, 0.8276, 0.1235], ["Mo", 0.8218, 0.4935, 0.0604], ["Se", 0.4903, 0.1608, 0.9944], ["Se", 0.492, 0.1639, 0.1222], ["Mo", 0.9899, 0.8294, 0.0601], ["Se", 0.6569, 0.4951, 0.9958], ["Se", 0.6546, 0.4936, 0.124], ["Mo", 0.9906, 0.3269, 0.058], ["Se", 0.656, 0.9939, 0.9953], ["Se", 0.6577, 0.9959, 0.1235], ["Ho", 0.5925, 0.7144, 0.2553], ["Ho", 0.5497, 0.0081, 0.8236], ["Mg", 0.2019, 0.7938, 0.6981], ["O", 0.2844, 0.677, 0.3346], ["O", 0.0193, 0.3207, 0.2385], ["Mg", 0.2472, 0.6435, 0.847], ["Mg", 0.4762, 0.5333, 0.7969], ["O", 0.9215, 0.9512, 0.7127], ["O", 0.4121, 0.2236, 0.659], ["Ho", 0.0897, 0.6751, 0.3599], ["Ho", 0.6627, 0.5717, 0.3984], ["O", 0.5615, 0.1412, 0.4434], ["O", 0.2005, 0.8674, 0.3122], ["O", 0.8209, 0.4598, 0.2444], ["Mg", 0.9414, 0.132, 0.6961], ["Mg", 0.623, 0.9136, 0.5065], ["O", 0.4713, 0.3777, 0.8304], ["O", 0.5498, 0.7849, 0.5655], ["O", 0.029, 0.0137, 0.2774], ["O", 0.8909, 0.1075, 0.3776], ["O", 0.1623, 0.3112, 0.336], ["O", 0.6761, 0.6573, 0.7769], ["O", 0.8239, 0.3074, 0.4011], ["O", 0.1193, 0.2911, 0.6799], ["Mg", 0.1369, 0.3896, 0.6156], ["Ho", 0.7605, 0.1852, 0.5839], ["Mg", 0.9498, 0.7451, 0.4425], ["O", 0.6016, 0.8008, 0.686], ["Mg", 0.0093, 0.8636, 0.6721], ["O", 0.1716, 0.6186, 0.724], ["Ho", 0.2304, 0.0596, 0.2798], ["O", 0.3117, 0.9914, 0.5774], ["O", 0.3306, 0.14, 0.3591], ["O", 0.2122, 0.0398, 0.8493], ["Ho", 0.2917, 0.2796, 0.7037], ["O", 0.8121, 0.477, 0.7858], ["Mg", 0.9757, 0.4565, 0.2174], ["O", 0.9424, 0.6894, 0.7102], ["Mg", 0.2466, 0.7583, 0.4619], ["Ho", 0.3755, 0.6551, 0.6936], ["O", 0.0184, 0.4661, 0.3363], ["O", 0.3448, 0.1944, 0.4746], ["O", 0.038, 0.9097, 0.4886], ["Ho", 0.1759, 0.045, 0.4261], ["O", 0.1328, 0.6892, 0.898], ["O", 0.1375, 0.4275, 0.4732], ["O", 0.3112, 0.5766, 0.618], ["Ho", 0.088, 0.8379, 0.557], ["Mg", 0.7374, 0.8537, 0.7502], ["O", 0.6522, 0.1621, 0.6659], ["O", 0.375, 0.4853, 0.7299], ["O", 0.0146, 0.7576, 0.8187], ["O", 0.4387, 0.5217, 0.3996], ["O", 0.5844, 0.3801, 0.3536], ["Mg", 0.6243, 0.9955, 0.2752], ["O", 0.3556, 0.2679, 0.2538], ["Mg", 0.0096, 0.6123, 0.7649], ["O", 0.7669, 0.6981, 0.4674], ["Ho", 0.31, 0.8, 0.2586], ["Ho", 0.7881, 0.3904, 0.3277], ["Ho", 0.0704, 0.9719, 0.7797], ["O", 0.9738, 0.892, 0.3899], ["O", 0.4068, 0.4634, 0.5194], ["O", 0.8625, 0.2985, 0.5102], ["Ho", 0.8731, 0.8276, 0.3142], ["O", 0.6419, 0.4117, 0.4598], ["O", 0.3102, 0.5183, 0.829], ["Mg", 0.874, 0.0984, 0.8191], ["O", 0.8678, 0.6255, 0.3574], ["O", 0.5056, 0.9431, 0.3402], ["O", 0.5042, 0.8349, 0.2351], ["O", 0.203, 0.7254, 0.5348], ["O", 0.3514, 0.0022, 0.229], ["Mg", 0.9957, 0.2355, 0.5061], ["O", 0.3931, 0.8775, 0.6701], ["O", 0.7423, 0.4325, 0.6828], ["Ho", 0.0272, 0.5164, 0.517], ["O", 0.8336, 0.0351, 0.5247], ["O", 0.6368, 0.3059, 0.5671], ["O", 0.9141, 0.2305, 0.7569], ["Mg", 0.6438, 0.3875, 0.829], ["O", 0.604, 0.2088, 0.8023], ["Ho", 0.3864, 0.3757, 0.3309], ["Ho", 0.7514, 0.278, 0.7406], ["O", 0.9048, 0.607, 0.5541], ["O", 0.1791, 0.2027, 0.7758], ["Mg", 0.9549, 0.5786, 0.86], ["O", 0.8296, 0.0657, 0.6316], ["Mg", 0.9686, 0.064, 0.5816], ["O", 0.3884, 0.7184, 0.4543], ["Mg", 0.36, 0.9733, 0.363], ["Ho", 0.2669, 0.2476, 0.8524], ["O", 0.775, 0.5623, 0.8769], ["Mg", 0.7353, 0.3091, 0.463], ["O", 0.055, 0.2459, 0.8528], ["Ho", 0.6894, 0.5348, 0.5301], ["Mg", 0.4923, 0.2588, 0.4159], ["O", 0.0448, 0.6364, 0.4451], ["O", 0.0776, 0.1684, 0.4553], ["O", 0.7596, 0.9353, 0.2774], ["O", 0.0603, 0.519, 0.819], ["O", 0.6603, 0.91, 0.4324], ["O", 0.9513, 0.8936, 0.6038], ["O", 0.983, 0.419, 0.6035], ["O", 0.6381, 0.6107, 0.5994], ["O", 0.7332, 0.0717, 0.8704], ["O", 0.2449, 0.8939, 0.421], ["Ho", 0.6888, 0.0888, 0.3862], ["O", 0.6621, 0.9876, 0.7622], ["Ho", 0.4684, 0.1398, 0.5236], ["Ho", 0.723, 0.8239, 0.6167], ["O", 0.8706, 0.9214, 0.8157], ["O", 0.1508, 0.6138, 0.2311], ["Mg", 0.7569, 0.5699, 0.7327], ["O", 0.7769, 0.6884, 0.2418], ["O", 0.1908, 0.9639, 0.709], ["O", 0.4067, 0.5333, 0.2774], ["O", 0.653, 0.7161, 0.3399], ["O", 0.7422, 0.1777, 0.3032], ["Mg", 0.2517, 0.2806, 0.5095], ["O", 0.3465, 0.8405, 0.8325], ["Ho", 0.8732, 0.9601, 0.4462], ["Mg", 0.5965, 0.2981, 0.6416], ["O", 0.1123, 0.2456, 0.5645], ["O", 0.5636, 0.02, 0.5486], ["Ho", 0.1295, 0.3995, 0.7752], ["Ho", 0.1896, 0.4818, 0.2845], ["Ho", 0.0326, 0.3224, 0.3973], ["Mg", 0.3436, 0.5327, 0.4637], ["O", 0.1091, 0.7646, 0.633], ["Mg", 0.196, 0.8633, 0.8573], ["Ho", 0.9311, 0.5619, 0.6361], ["Mg", 0.4606, 0.5858, 0.5758], ["Ho", 0.3797, 0.8273, 0.5832], ["Ho", 0.4796, 0.7417, 0.379], ["Mg", 0.8237, 0.7327, 0.8304], ["Mg", 0.3348, 0.0326, 0.6533], ["Mg", 0.5963, 0.9758, 0.6891], ["Ho", 0.9359, 0.1434, 0.2889], ["H", 0.4121, 0.0654, 0.2039], ["H", 0.8041, 0.5344, 0.2399], ["H", 0.8281, 0.7272, 0.2106], ["H", 0.3678, 0.3262, 0.2251], ["H", 0.149, 0.6898, 0.9346], ["H", 0.7442, 0.5603, 0.912], ["H", 0.7454, 0.0617, 0.9067], ["H", 0.0356, 0.2902, 0.8806]]}, "structure_after_r2scan": {"lattice_angstrom": [[11.46, 0.0, 0.0], [-5.73, 9.924, 0.0], [0.0, 0.0, 25.745]], "sites_fractional": [["Mo", 0.1742, 0.6852, 0.0688], ["Se", 0.8419, 0.3533, 0.0043], ["Se", 0.8426, 0.3519, 0.1333], ["Mo", 0.3408, 0.0187, 0.069], ["Se", 0.0052, 0.6858, 0.0055], ["Se", 0.008, 0.6859, 0.1341], ["Mo", 0.1732, 0.185, 0.0686], ["Se", 0.8417, 0.8533, 0.0041], ["Se", 0.8409, 0.8549, 0.133], ["Mo", 0.3411, 0.5191, 0.0683], ["Se", 0.0078, 0.1859, 0.0037], ["Se", 0.0077, 0.1861, 0.134], ["Mo", 0.5078, 0.8525, 0.0691], ["Se", 0.1748, 0.5188, 0.0039], ["Se", 0.1752, 0.5188, 0.1335], ["Mo", 0.5075, 0.3526, 0.0683], ["Se", 0.1741, 0.0183, 0.0043], ["Se", 0.1747, 0.0197, 0.1338], ["Mo", 0.675, 0.6858, 0.0686], ["Se", 0.3401, 0.3517, 0.0037], ["Se", 0.3404, 0.3526, 0.1328], ["Mo", 0.8414, 0.0206, 0.0684], ["Se", 0.5085, 0.6865, 0.0042], ["Se", 0.5081, 0.6853, 0.1332], ["Mo", 0.6748, 0.1862, 0.0687], ["Se", 0.3414, 0.8526, 0.0044], ["Se", 0.3405, 0.8509, 0.1335], ["Mo", 0.8403, 0.5186, 0.0695], ["Se", 0.5075, 0.1853, 0.0041], ["Se", 0.5084, 0.1871, 0.133], ["Mo", 0.0077, 0.8533, 0.0692], ["Se", 0.6748, 0.5191, 0.0045], ["Se", 0.6731, 0.5182, 0.1338], ["Mo", 0.0091, 0.3522, 0.0687], ["Se", 0.6738, 0.0194, 0.0044], ["Se", 0.6744, 0.0198, 0.1337], ["Ho", 0.5987, 0.7209, 0.255], ["Ho", 0.5365, 0.9926, 0.8173], ["Mg", 0.1864, 0.7672, 0.6925], ["O", 0.2827, 0.6695, 0.3423], ["O", 0.0343, 0.3396, 0.2365], ["Mg", 0.2328, 0.6292, 0.8343], ["Mg", 0.4658, 0.5129, 0.7896], ["O", 0.9105, 0.9349, 0.7063], ["O", 0.3995, 0.2072, 0.6507], ["Ho", 0.0763, 0.6638, 0.3524], ["Ho", 0.6675, 0.5827, 0.3937], ["O", 0.5547, 0.1441, 0.4305], ["O", 0.2167, 0.8826, 0.3297], ["O", 0.806, 0.4654, 0.2523], ["Mg", 0.9311, 0.1193, 0.6906], ["Mg", 0.5783, 0.8571, 0.4961], ["O", 0.4566, 0.3593, 0.8264], ["O", 0.5558, 0.7733, 0.5661], ["O", 0.037, 0.0291, 0.2782], ["O", 0.8943, 0.1094, 0.3719], ["O", 0.1641, 0.3222, 0.3343], ["O", 0.6639, 0.6372, 0.7707], ["O", 0.8272, 0.3087, 0.4047], ["O", 0.1089, 0.2904, 0.6789], ["Mg", 0.1337, 0.3944, 0.6145], ["Ho", 0.7331, 0.138, 0.5699], ["Mg", 0.9501, 0.749, 0.4381], ["O", 0.5935, 0.7837, 0.6827], ["Mg", 0.0019, 0.8452, 0.6667], ["O", 0.1621, 0.5969, 0.7232], ["Ho", 0.2315, 0.0618, 0.2911], ["O", 0.3045, 0.9674, 0.5758], ["O", 0.3301, 0.1573, 0.3655], ["O", 0.1936, 0.0223, 0.8437], ["Ho", 0.2811, 0.2655, 0.6955], ["O", 0.7875, 0.4513, 0.7746], ["Mg", 0.9727, 0.4698, 0.2428], ["O", 0.9228, 0.667, 0.7034], ["Mg", 0.2512, 0.7579, 0.4591], ["Ho", 0.3704, 0.6403, 0.6946], ["O", 0.0016, 0.4558, 0.3276], ["O", 0.3485, 0.2046, 0.4773], ["O", 0.0318, 0.9106, 0.4879], ["Ho", 0.1749, 0.0545, 0.4307], ["O", 0.1267, 0.6799, 0.8946], ["O", 0.1422, 0.4326, 0.4705], ["O", 0.3146, 0.5739, 0.6176], ["Ho", 0.0881, 0.8286, 0.5526], ["Mg", 0.726, 0.8346, 0.7456], ["O", 0.6287, 0.1311, 0.6567], ["O", 0.3833, 0.4679, 0.7195], ["O", 0.0018, 0.7378, 0.8132], ["O", 0.4443, 0.5286, 0.3992], ["O", 0.5808, 0.3891, 0.3526], ["Mg", 0.6302, 0.0028, 0.2752], ["O", 0.3605, 0.2617, 0.2587], ["Mg", 0.9845, 0.5876, 0.7592], ["O", 0.7639, 0.7123, 0.4625], ["Ho", 0.3241, 0.8188, 0.2743], ["Ho", 0.7728, 0.3857, 0.3341], ["Ho", 0.0578, 0.9541, 0.7727], ["O", 0.9819, 0.9015, 0.3885], ["O", 0.4288, 0.4771, 0.5196], ["O", 0.8621, 0.2904, 0.5097], ["Ho", 0.8752, 0.8527, 0.3154], ["O", 0.6553, 0.4273, 0.4544], ["O", 0.2977, 0.5065, 0.8152], ["Mg", 0.8545, 0.0795, 0.812], ["O", 0.8641, 0.6267, 0.3577], ["O", 0.5045, 0.9428, 0.3411], ["O", 0.5025, 0.836, 0.2396], ["O", 0.1976, 0.7098, 0.531], ["O", 0.3455, 0.0034, 0.2369], ["Mg", 0.0051, 0.2407, 0.5061], ["O", 0.3794, 0.8516, 0.6674], ["O", 0.7246, 0.4057, 0.671], ["Ho", 0.0207, 0.5121, 0.5119], ["O", 0.8435, 0.0416, 0.5221], ["O", 0.617, 0.2561, 0.5515], ["O", 0.8941, 0.2138, 0.75], ["Mg", 0.628, 0.3657, 0.8205], ["O", 0.5841, 0.1862, 0.7922], ["Ho", 0.3863, 0.3799, 0.332], ["Ho", 0.7296, 0.2569, 0.7298], ["O", 0.8963, 0.6026, 0.5427], ["O", 0.168, 0.1824, 0.7665], ["Mg", 0.9502, 0.5677, 0.8581], ["O", 0.8246, 0.0529, 0.6263], ["Mg", 0.9723, 0.0588, 0.5778], ["O", 0.405, 0.7268, 0.4579], ["Mg", 0.3873, 0.0022, 0.38], ["Ho", 0.2493, 0.2284, 0.842], ["O", 0.7645, 0.5392, 0.8714], ["Mg", 0.7223, 0.3009, 0.4682], ["O", 0.0438, 0.2316, 0.8435], ["Ho", 0.6867, 0.5523, 0.5213], ["Mg", 0.4926, 0.2777, 0.4186], ["O", 0.0595, 0.6534, 0.4366], ["O", 0.0713, 0.1706, 0.4507], ["O", 0.7683, 0.9497, 0.2734], ["O", 0.04, 0.4979, 0.8149], ["O", 0.663, 0.9102, 0.4275], ["O", 0.9533, 0.8867, 0.5991], ["O", 0.0004, 0.4439, 0.5957], ["O", 0.654, 0.6051, 0.6005], ["O", 0.7161, 0.0551, 0.8655], ["O", 0.2875, 0.9382, 0.445], ["Ho", 0.6961, 0.0925, 0.3847], ["O", 0.6496, 0.9683, 0.7585], ["Ho", 0.4357, 0.0868, 0.511], ["Ho", 0.7289, 0.8194, 0.6168], ["O", 0.8587, 0.9033, 0.8096], ["O", 0.146, 0.6397, 0.2489], ["Mg", 0.7339, 0.5449, 0.7215], ["O", 0.788, 0.7038, 0.2459], ["O", 0.18, 0.9405, 0.7057], ["O", 0.4135, 0.5373, 0.2758], ["O", 0.6542, 0.7286, 0.3374], ["O", 0.7423, 0.1844, 0.3034], ["Mg", 0.276, 0.2929, 0.5188], ["O", 0.3336, 0.8269, 0.8248], ["Ho", 0.8729, 0.9627, 0.4471], ["Mg", 0.5815, 0.2692, 0.627], ["O", 0.1217, 0.2471, 0.5652], ["O", 0.5408, 0.9804, 0.5361], ["Ho", 0.1077, 0.3817, 0.7659], ["Ho", 0.204, 0.494, 0.2845], ["Ho", 0.0322, 0.3197, 0.3969], ["Mg", 0.3476, 0.5342, 0.4644], ["O", 0.0918, 0.7448, 0.6279], ["Mg", 0.1841, 0.849, 0.8505], ["Ho", 0.9077, 0.5501, 0.6254], ["Mg", 0.4711, 0.58, 0.5823], ["Ho", 0.3691, 0.8008, 0.5814], ["Ho", 0.4854, 0.7446, 0.3787], ["Mg", 0.8121, 0.7113, 0.8223], ["Mg", 0.3316, 0.0152, 0.6511], ["Mg", 0.5818, 0.9534, 0.6852], ["Ho", 0.9453, 0.1588, 0.287], ["H", 0.4119, 0.0802, 0.2178], ["H", 0.7915, 0.5424, 0.2511], ["H", 0.85, 0.7372, 0.2172], ["H", 0.3715, 0.3176, 0.2293], ["H", 0.1531, 0.681, 0.93], ["H", 0.7298, 0.5371, 0.9057], ["H", 0.732, 0.0468, 0.9015], ["H", 0.0277, 0.2843, 0.8687]]}, "definitions": "The barrier for holes is the channel's valence edge less the insulator's, and that for electrons is the insulator's conduction edge less the channel's. By our own rule, the glass's valence edge passes over one filled level for every 20 anions, which in oxides usually puts it 0.2 to 0.7 eV under the highest, and with nitrogen can put it further. Its conduction edge passes over up to as many empty levels that are spread over fewer than ten atoms.", "run_times": ["r²SCAN and HSE06 on the channel in our DFT code, 2 runs (3 to 12 atoms): 10 to 58 s each on 16 vCPUs (AMD EPYC).", "melt, quench and vibrations of the glass with PET-MAD, 6 runs (108 atoms): 974 to 2,386 s each on 4 vCPUs (AMD EPYC, Intel Xeon).", "r²SCAN relaxation of the glass in our DFT code, 6 runs (108 atoms): 104 to 237 s each on 16 vCPUs (AMD EPYC).", "levels of the glass in our DFT code, once with HSE06 and twice with dielectric-dependent PBE0, 6 runs (108 atoms): 249 to 486 s each on 16 vCPUs (AMD EPYC, Intel Xeon).", "melt and quench of the film with PET-MAD, 16 runs (147 atoms): 894 to 2,949 s each on 4 vCPUs (AMD EPYC, Intel Xeon).", "relaxation of the sheet on the film with PET-MAD and D3, 16 runs (183 atoms): 288 to 731 s each on 4 vCPUs (AMD EPYC, Intel Xeon).", "r²SCAN+rVV10 relaxation of the stack in our DFT code, 16 runs (183 atoms): 102 to 398 s each on 16 vCPUs (AMD EPYC, Intel Xeon)."]}